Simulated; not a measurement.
{"formula": "ZrFe4Al8", "space_group": "I4/mmm", "property": "orbital make-up of the electronic states", "method": {"name": "r²SCAN, with Löwdin's projections of the states", "program": "our DFT code", "known_error": "In our tests on 61 crystals, our DFT code and VASP agreed within 0.05 eV on a centre and 1 point on a share nine times in ten, but another choice of orbitals often changes a share by 10 to 60% of itself, and typically moves a centre by 0.1 eV, or by 0.3 for an early metal's d and 0.7 for a metal's p."}, "notes": ["Our DFT code projects the states on free atoms' orbitals, made orthogonal by Löwdin's method, and our own script averages over energy, so counts and shares are approximate.", "A shell's centre is the mean energy of the middle 80% of its filled states, over all its element's atoms, and its marks are the means around their 10% and 90% points. Its count includes its share of the bonds, so a formally empty shell has one too.", "Energies are from the Fermi level, and states are counted down to −12 eV, or −17 for Zr 4d and Al 3p. A shell may have gaps between its marks, so its centre is a mean and needn't be a level. Weight in a distant band can pull a mark far out, and the centre too.", "Densities of states are of both spins, and are converged to about 5%, except beside narrow peaks and in dips. Those at the Fermi level are averaged over about 0.1 eV, so beside a steep edge they take in its tail.", "The rest of the states lies in shells that aren't named, such as most elements' outer s, or in no orbital, as between the atoms. Most metals' empty p shells aren't projected on, so their neighbours' counts and shares take in part of that weight.", "The remaining notes are on the crystal's structure and ground state.", "r²SCAN can give a metal moments that are too large, or that the real one lacks, and can choose the wrong order."], "values": {"filled_shells": {"Zr 4d": {"electrons_per_atom": 3.2, "centre_eV": -2.28, "lower_mark_eV": -5.7, "upper_mark_eV": -0.4}, "Fe 3d": {"electrons_per_atom": 7.0, "centre_eV": -2.3, "lower_mark_eV": -4.2, "upper_mark_eV": -0.8}, "Al 3p": {"electrons_per_atom": 2.3, "centre_eV": -3.98, "lower_mark_eV": -8.1, "upper_mark_eV": -1.1}}, "states_at_the_fermi_level_per_eV_per_atom": 0.42, "mean_states_per_eV_per_atom_in_ranges_from_the_fermi_level": {"−1.5 to 0 eV": 0.59, "−0.3 to 0 eV": 0.42, "0 to 0.3 eV": 0.45, "0 to 1.5 eV": 0.49}, "shares_at_the_fermi_level_percent": {"Fe 3d": 52, "Al 3p": 24, "Zr 4d": 14, "the rest": 10}, "states_at_the_fermi_level_per_eV_per_atom_of_its_element": {"Zr 4d": 0.79, "Fe 3d": 0.71, "Al 3p": 0.16}}, "structure": {"cell": {"a": 8.604, "c": 4.952}, "sites": [["Zr", "2a", 0, 0, 0], ["Fe", "8f", 0.25, 0.25, 0.25], ["Al", "8i", 0.338, 0, 0], ["Al", "8j", 0.2837, 0.5, 0]], "relaxed_in": "r²SCAN", "starting_structure": "a calculated one from the Materials Project"}, "ground_state": {"method": "r²SCAN", "program": "our DFT code", "energy_above_hull_meV_per_atom": 0, "magnetic_order": "ferromagnetic"}, "notes_on_the_results": {"notes": ["Within 1.5 eV of the Fermi level the density of states, per eV and atom and averaged over about 0.1 eV, is highest (0.88) at the lower end of that range. Within 1.5 eV of the Fermi level it is lowest (0.37) at +0.50 eV."]}, "run_times": {"this_property": ["Our DFT code, r²SCAN single point with density of states (13 atoms, 8×8×8 k-mesh, 15×15×15 k-mesh for the density of states, spin-polarised): 31 s on 16 vCPUs (AMD EPYC)."]}}